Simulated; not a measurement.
{"formula": "Zr2Ru3Ga2", "space_group": "C2/m", "property": "orbital make-up of the electronic states", "method": {"name": "r²SCAN, with Löwdin's projections of the states", "program": "our DFT code", "known_error": "In our tests on 61 crystals, our DFT code and VASP agreed within 0.05 eV on a centre and 1 point on a share nine times in ten, but another choice of orbitals often changes a share by 10 to 60% of itself, and typically moves a centre by 0.1 eV, or by 0.3 for an early metal's d and 0.7 for a metal's p."}, "notes": ["Our DFT code projects the states on free atoms' orbitals, made orthogonal by Löwdin's method, and our own script averages over energy, so counts and shares are approximate.", "A shell's centre is the mean energy of the middle 80% of its filled states, over all its element's atoms, and its marks are the means around their 10% and 90% points. Its count includes its share of the bonds, so a formally empty shell has one too.", "Energies are from the Fermi level, and states are counted down to −12 eV, or −17 for Zr 4d, Ga 4s and Ga 4p. A shell may have gaps between its marks, so its centre is a mean and needn't be a level. Weight in a distant band can pull a mark far out, and the centre too.", "Densities of states are of both spins, and are converged to about 5%, except beside narrow peaks and in dips. Those at the Fermi level are averaged over about 0.1 eV, so beside a steep edge they take in its tail.", "The rest of the states lies in shells that aren't named, such as most elements' outer s, or in no orbital, as between the atoms. Most metals' empty p shells aren't projected on, so their neighbours' counts and shares take in part of that weight."], "structure": {"cell": {"a": 7.904, "b": 4.515, "c": 7.479, "beta": 120.97}, "sites": [["Zr", "4i", 0.2501, 0, 0.8338], ["Ru", "2a", 0, 0, 0], ["Ru", "4i", 0.4692, 0, 0.2771], ["Ga", "4i", 0.1952, 0, 0.3906]], "relaxed_in": "r²SCAN", "starting_structure": "a calculated one from the Alexandria database"}, "values": {"filled_shells": {"Zr 4d": {"electrons_per_atom": 2.9, "centre_eV": -2.61, "lower_mark_eV": -4.8, "upper_mark_eV": -0.9}, "Ru 4d": {"electrons_per_atom": 7.4, "centre_eV": -2.32, "lower_mark_eV": -4.1, "upper_mark_eV": -0.9}, "Ga 4s": {"electrons_per_atom": 1.1, "centre_eV": -7.21, "lower_mark_eV": -9.1, "upper_mark_eV": -2.4}, "Ga 4p": {"electrons_per_atom": 2.2, "centre_eV": -3.41, "lower_mark_eV": -6.7, "upper_mark_eV": -0.8}}, "states_at_the_fermi_level_per_eV_per_atom": 0.55, "mean_states_per_eV_per_atom_in_ranges_from_the_fermi_level": {"−1.5 to 0 eV": 0.85, "−0.3 to 0 eV": 0.51, "0 to 0.3 eV": 0.52, "0 to 1.5 eV": 0.45}, "shares_at_the_fermi_level_percent": {"Ru 4d": 54, "Ga 4p": 17, "Zr 4d": 17, "Ga 4s": 3, "the rest": 10}, "states_at_the_fermi_level_per_eV_per_atom_of_its_element": {"Zr 4d": 0.32, "Ru 4d": 0.69, "Ga 4s": 0.05, "Ga 4p": 0.33}}, "ground_state": {"method": "r²SCAN", "program": "our DFT code", "energy_above_hull_meV_per_atom": 85, "magnetic_order": "none"}, "notes_on_the_results": {"notes": ["Within 1.5 eV of the Fermi level the density of states, per eV and atom and averaged over about 0.1 eV, is highest (1.60) at the lower end of that range. Within 1.5 eV of the Fermi level it is lowest (0.080) at +0.85 eV."]}, "run_times": {"this_property": ["Our DFT code, r²SCAN single point with density of states (7 atoms, 10×10×10 k-mesh, 18×18×18 k-mesh for the density of states): 55 s on 16 vCPUs (AMD EPYC)."]}}